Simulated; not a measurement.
{"formula": "LaMn4As12", "space_group": "Im-3", "property": "magnetic ground state among collinear orders", "method": {"name": "r²SCAN", "program": "dft", "known_error": "On metals of V to Ni other than oxides and halides in our tests, it told rightly whether a magnet has a net moment or is an antiferromagnet in 82 of 96, made strong magnets' net moments 14% too large on average, and gave moments to 13 of 22 that have no magnetic order. Its competing phases and elements may have used any of our builds. Put on one zero, their energies agreed within 0.13 meV per atom in nine of ten, but about one magnetic run in fifty ended in another state."}, "notes": ["The moments are spins alone, and a site's is that within a sphere whose radius is about 0.4 of its atom's shortest bond.", "Plain r²SCAN's moments in the antiferromagnetic metals that we tested were about right where the measured ones are large, but 1 to 2 μB too high where those are about 2 μB or less. Plain r²SCAN also gives moments, small or large, to many metals that have no magnetic order."], "caution": "Some of these results are doubtful; see the notes after them.", "values": {"magnetic_order": "antiferromagnetic", "kind_of_order_is_decided_in_this_method": true, "net_moment_μB_per_formula_unit": 0.0, "site_moments_μB": {"Mn": [3.08, -3.08], "As": [0.13, -0.13, 0.06, -0.06, 0.0]}, "list_of_orders": [{"order": "the ground state's order (spins opposed in 1/3 of the Mn–Mn pairs at 4.34 Å)", "energy_meV_per_magnetic_atom": -95}, {"order": "spins opposed in 2/3 of the Mn–Mn pairs at 4.34 Å", "energy_meV_per_magnetic_atom": -81}, {"order": "spins opposed in all of the Mn–Mn pairs at 4.34 Å", "energy_meV_per_magnetic_atom": -4.7}, {"order": "parallel spins", "energy_meV_per_magnetic_atom": 0}]}, "structure": {"cell": {"a": 8.672}, "sites": [["La", "2a", 0, 0, 0], ["Mn", "8c", 0.25, 0.25, 0.25], ["As", "24g", 0, 0.1431, 0.3447]], "relaxed_in": "r²SCAN", "starting_structure": "a calculated one from the Alexandria database"}, "ground_state": {"method": "r²SCAN", "program": "dft", "energy_above_hull_meV_per_atom": 85}, "notes_on_the_results": {"notes": ["By their coarse meshes of k-points, the list's energies can be several meV off.", "Spins are opposed in 1/3 of the Mn–Mn pairs at 4.34 Å and in 2/3 at 6.13 Å. The spins form alternating (100) layers, 4.3 Å apart.", "This is the lowest state found from 15 collinear starts. The list's distances and energies, per Mn, are from rougher runs with fewer k-points, on one structure close to the final one. With the two compared states relaxed and with the full k-points, this state lies 72 meV per Mn below parallel spins.", "In its magnetic order, a distortion strains the crystal by up to 0.6% and shifts atoms by up to 0.02 Å, which is averaged out in the structure that is given."]}}